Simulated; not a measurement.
{"formula": "RbNaCd3S4", "space_group": "Cm", "property": "refractive index and optical absorption", "method": {"name": "r²SCAN+rVV10 by independent particles, moved to HSE06's gap, without excitons, local fields, phonons or spin–orbit coupling", "program": "dft", "known_error": "In our tests on 54 crystals with direct gaps over 1.2 eV, it missed the refractive index measured below the gap by 3% on average, while Abbe numbers were about a quarter too high, and absorption near the edge was often only half the measured."}, "notes": ["The onsets share the error of HSE06's gap. In our tests on 150 semiconductors to which it gave 1 to 4 eV, HSE06 missed the measured gap by 0.3 eV on average, and was up to about 1 eV too narrow in ionic ones.", "The remaining notes are on the crystal's structure and ground state.", "The gap in r²SCAN+rVV10 is typically 20 to 30% too narrow, by our tests."], "structure": {"cell": {"a": 15.015, "b": 4.164, "c": 10.687, "beta": 134.85}, "sites": [["Rb", "2a", 0, 0, 0], ["Na", "2a", 0.1677, 0, 0.8038], ["Cd", "2a", 0.3771, 0, 0.5653], ["Cd", "2a", 0.6371, 0, 0.4484], ["Cd", "2a", 0.8162, 0, 0.1709], ["S", "2a", 0.239, 0, 0.6342], ["S", "2a", 0.4123, 0, 0.1661], ["S", "2a", 0.5914, 0, 0.8627], ["S", "2a", 0.7804, 0, 0.3698]], "relaxed_in": "r²SCAN+rVV10", "starting_structure": "a calculated one, made by putting other elements into a structure from the Materials Project or the Crystallography Open Database and relaxing it with the learned potential PET-OMat"}, "values": {"refractive_index_at_long_wavelengths": 2.15, "electronic_permittivity": 4.6, "refractive_index_at_589_nm": 2.28, "refractive_index_at_589_nm_by_polarisation": {"at 20° from c": 2.21, "along b": 2.29, "at 65° from a": 2.34}, "birefringence_at_long_wavelengths": 0.1, "birefringence_at_589_nm": 0.129, "abbe_number": null, "onset_of_direct_absorption_at_1_per_μm_eV": 2.57, "onset_above_band_gap_eV": 0.21, "onset_of_direct_absorption_at_10_per_μm_eV": 3.49, "direct_absorption_at_589_nm_per_μm": 0, "efficiency_of_an_ideal_solar_cell_0.5_μm_thick_by_direct_absorption_percent": 11.6}, "ground_state": {"method": "r²SCAN+rVV10", "program": "dft", "energy_above_hull_meV_per_atom": 32, "magnetic_order": "none"}, "notes_on_the_results": {"notes": ["Every transition is moved up by 0.62 eV, which makes the least direct gap 2.36 eV, as in HSE06. That is also its band gap.", "The transition across r²SCAN+rVV10's least direct gap, at Γ, is allowed: its Kane energy 2|p|²/m is 1.16 eV, as a mean over polarisations.", "Some polarisation reaches 1 per μm at 2.39 eV, and at 2.72 eV all of them do, a spread of 0.34 eV. The first polarisation lies along b and the last at 19° from c, 90° apart.", "Up to 9 eV, the mean ε₂, smoothed by 0.1 eV, has a peak of 5.6 at 7.0 eV.", "The mean index rises by 0.1435 from 656 to 486 nm, for an Abbe number of 8.9, which doesn't count, since the crystal absorbs at or near those wavelengths.", "Sunlight (AM1.5G) offers 8.0 mA/cm² above the band gap of 2.36 eV, of which a film 500 nm thick on a mirror, with no reflection at its front, absorbs 6.2. With only the radiative loss of a perfect absorber with that gap, a film's efficiency would be 11.6%."]}, "run_times": {"this_property": ["HSE06 single point with band energies (9 atoms, 60 k-points, bands at 3 k-points): 36 s on 16 vCPUs (Intel Xeon).", "r²SCAN+rVV10 single point with independent-particle optics (9 atoms, 81 k-points, 95 bands, k·p interpolation between the k-points): 70 s on 4 vCPUs (Intel Xeon).", "r²SCAN+rVV10 single point with independent-particle optics (9 atoms, 81 k-points, 1 k-point for the optics, 17 empty bands): 48 s on 4 vCPUs (Intel Xeon).", "Together these used 17 vCPU-minutes."]}}